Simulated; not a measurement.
{"series": "Wet etching by HF, with 2 further water molecules: SiF₃ bound to another Si through O", "what_changes": "the group that leaves", "about": "These values are gathered from the members' own records, and the series may have further members that aren't given here. A pair of members is compared in the methods that have both. The methods disagree on it if two put it in opposite orders, each by more than any stated margin, and it's otherwise too close to tell if one is within that margin. Signs are counted likewise. A percentage is null where the mean size is within the margin. Agreement between methods doesn't show that they're right.", "quantities": [{"quantity": "the free-energy barrier at 25 °C, in kJ/mol, as the largest rise from the separate reactants, their complex or an intermediate", "methods_and_checks": ["Each cluster is a free molecule, whose name gives the bond that breaks after a dash, or as atoms 1 and 2 of its SMILES, and one step's rate isn't a film's etch rate. The functionals' values are def2-TZVPD single points by PySCF 2.15.1, in SMD water unless another continuum is named, on B3LYP-D4's structures, which a learned potential proposed, and with B3LYP-D4's vibrations. Any CCSD(T) is Psi4 1.11's DLPNO, with MP2's correction to the basis limit and ωB97M-V's solvation. The separate reactants are the cluster alone, and the etchant with its waters, each at 1 mol/L but for water, which is pure. Every method's barrier is along the path whose top is the lowest found by ωB97M-V, though it may start from a minimum beside that path, and every method's highest free energy is on that same path, which needn't be the lowest by the other methods. These calculations missed their check against measurements. ωB97M-V's barriers are 13 kJ/mol (17%) off on average for molecules in water, and order 49 of 53 clearly different pairs rightly, but its differences are about as far off as the measured ones are large. Against films' etch rates it's 27 kJ/mol (30%) off for Si, Ge and their compounds, and 44 (54%) too low for metals' oxides. It orders only 24 of 35 clear pairs of films rightly, and wrongly makes nitride faster than silica in dilute HF, and Ge slower than Si in H₂O₂."], "members": [{"member": "SiF₃–OSiH₃", "note": "Associative.", "ωB97M-V": 42.5, "PBE0-D3(BJ)": 53.2, "r²SCAN-D4": 37.2, "LC-ωPBE-D3(BJ)": 49.5, "CCSD(T)": 58.5, "ωB97M-V in C-PCM": 59.1}, {"member": "SiF₃–OSi(OH)₃", "note": "Associative.", "ωB97M-V": 38.4, "PBE0-D3(BJ)": 46.9, "r²SCAN-D4": 38.1, "LC-ωPBE-D3(BJ)": 43.9, "CCSD(T)": 51.7, "ωB97M-V in C-PCM": 55.9}], "agreement": {"margin": 4.0, "all methods": {"on_each_member's_sign": {"agree": 2, "disagree": 0}, "on_each_pair's_order": {"agree": 0, "disagree": 0, "too_close_to_tell": 1}}, "PBE0-D3(BJ) against ωB97M-V": {"on_each_member's_sign": {"agree": 2, "disagree": 0}, "on_each_pair's_order": {"agree": 1, "disagree": 0}, "mean_difference": 9.6, "mean_absolute_difference_as_percent_of_the_mean_size": 23.7, "mean_absolute_difference_in_changes_between_members_as_percent_of_their_mean_size": 53.7}, "r²SCAN-D4 against ωB97M-V": {"on_each_member's_sign": {"agree": 2, "disagree": 0}, "on_each_pair's_order": {"agree": 0, "disagree": 0, "too_close_to_tell": 1}, "mean_difference": -2.8, "mean_absolute_difference_as_percent_of_the_mean_size": 6.9, "mean_absolute_difference_in_changes_between_members_as_percent_of_their_mean_size": 122.0}, "LC-ωPBE-D3(BJ) against ωB97M-V": {"on_each_member's_sign": {"agree": 2, "disagree": 0}, "on_each_pair's_order": {"agree": 1, "disagree": 0}, "mean_difference": 6.25, "mean_absolute_difference_as_percent_of_the_mean_size": 15.5, "mean_absolute_difference_in_changes_between_members_as_percent_of_their_mean_size": 36.6}, "CCSD(T) against ωB97M-V": {"on_each_member's_sign": {"agree": 2, "disagree": 0}, "on_each_pair's_order": {"agree": 1, "disagree": 0}, "mean_difference": 14.7, "mean_absolute_difference_as_percent_of_the_mean_size": 36.2, "mean_absolute_difference_in_changes_between_members_as_percent_of_their_mean_size": 65.9}, "ωB97M-V in C-PCM against ωB97M-V": {"on_each_member's_sign": {"agree": 2, "disagree": 0}, "on_each_pair's_order": {"agree": 0, "disagree": 0, "too_close_to_tell": 1}, "mean_difference": 17.1, "mean_absolute_difference_as_percent_of_the_mean_size": 42.2, "mean_absolute_difference_in_changes_between_members_as_percent_of_their_mean_size": 22.0}}}, {"quantity": "the path's highest free energy above the separate reactants at 25 °C, in kJ/mol", "methods_and_checks": ["Each cluster is a free molecule, whose name gives the bond that breaks after a dash, or as atoms 1 and 2 of its SMILES, and one step's rate isn't a film's etch rate. The functionals' values are def2-TZVPD single points by PySCF 2.15.1, in SMD water unless another continuum is named, on B3LYP-D4's structures, which a learned potential proposed, and with B3LYP-D4's vibrations. Any CCSD(T) is Psi4 1.11's DLPNO, with MP2's correction to the basis limit and ωB97M-V's solvation. The separate reactants are the cluster alone, and the etchant with its waters, each at 1 mol/L but for water, which is pure. Every method's barrier is along the path whose top is the lowest found by ωB97M-V, though it may start from a minimum beside that path, and every method's highest free energy is on that same path, which needn't be the lowest by the other methods. These calculations missed their check against measurements. ωB97M-V's barriers are 13 kJ/mol (17%) off on average for molecules in water, and order 49 of 53 clearly different pairs rightly, but its differences are about as far off as the measured ones are large. Against films' etch rates it's 27 kJ/mol (30%) off for Si, Ge and their compounds, and 44 (54%) too low for metals' oxides. It orders only 24 of 35 clear pairs of films rightly, and wrongly makes nitride faster than silica in dilute HF, and Ge slower than Si in H₂O₂."], "members": [{"member": "SiF₃–OSiH₃", "ωB97M-V": 42.5, "PBE0-D3(BJ)": 53.2, "r²SCAN-D4": 37.2, "LC-ωPBE-D3(BJ)": 49.5, "CCSD(T)": 58.5, "ωB97M-V in C-PCM": 59.1}, {"member": "SiF₃–OSi(OH)₃", "ωB97M-V": 38.4, "PBE0-D3(BJ)": 46.9, "r²SCAN-D4": 32.7, "LC-ωPBE-D3(BJ)": 43.9, "CCSD(T)": 51.7, "ωB97M-V in C-PCM": 55.9}], "agreement": {"margin": 4.0, "all methods": {"on_each_member's_sign": {"agree": 2, "disagree": 0}, "on_each_pair's_order": {"agree": 0, "disagree": 0, "too_close_to_tell": 1}}, "PBE0-D3(BJ) against ωB97M-V": {"on_each_member's_sign": {"agree": 2, "disagree": 0}, "on_each_pair's_order": {"agree": 1, "disagree": 0}, "mean_difference": 9.6, "mean_absolute_difference_as_percent_of_the_mean_size": 23.7, "mean_absolute_difference_in_changes_between_members_as_percent_of_their_mean_size": 53.7}, "r²SCAN-D4 against ωB97M-V": {"on_each_member's_sign": {"agree": 2, "disagree": 0}, "on_each_pair's_order": {"agree": 1, "disagree": 0}, "mean_difference": -5.5, "mean_absolute_difference_as_percent_of_the_mean_size": 13.6, "mean_absolute_difference_in_changes_between_members_as_percent_of_their_mean_size": 9.8}, "LC-ωPBE-D3(BJ) against ωB97M-V": {"on_each_member's_sign": {"agree": 2, "disagree": 0}, "on_each_pair's_order": {"agree": 1, "disagree": 0}, "mean_difference": 6.25, "mean_absolute_difference_as_percent_of_the_mean_size": 15.5, "mean_absolute_difference_in_changes_between_members_as_percent_of_their_mean_size": 36.6}, "CCSD(T) against ωB97M-V": {"on_each_member's_sign": {"agree": 2, "disagree": 0}, "on_each_pair's_order": {"agree": 1, "disagree": 0}, "mean_difference": 14.7, "mean_absolute_difference_as_percent_of_the_mean_size": 36.2, "mean_absolute_difference_in_changes_between_members_as_percent_of_their_mean_size": 65.9}, "ωB97M-V in C-PCM against ωB97M-V": {"on_each_member's_sign": {"agree": 2, "disagree": 0}, "on_each_pair's_order": {"agree": 0, "disagree": 0, "too_close_to_tell": 1}, "mean_difference": 17.1, "mean_absolute_difference_as_percent_of_the_mean_size": 42.2, "mean_absolute_difference_in_changes_between_members_as_percent_of_their_mean_size": 22.0}}}, {"quantity": "the free energy of the whole reaction with the neutral reagent, between separate molecules with no explicit water at 25 °C, in kJ/mol", "methods_and_checks": ["Each cluster is a free molecule, whose name gives the bond that breaks after a dash, or as atoms 1 and 2 of its SMILES, and one step's rate isn't a film's etch rate. The functionals' values are def2-TZVPD single points by PySCF 2.15.1, in SMD water unless another continuum is named, on B3LYP-D4's structures, which a learned potential proposed, and with B3LYP-D4's vibrations. Any CCSD(T) is Psi4 1.11's DLPNO, with MP2's correction to the basis limit and ωB97M-V's solvation. The separate reactants are the cluster alone, and the etchant with its waters, each at 1 mol/L but for water, which is pure.", "Against eight measured equilibria, ωB97M-V's net reactions are 28 kJ/mol (109%) too favourable for the four in which HF replaces a borate's OH, and 6 (47%) off on average for the rest.", "Against the NBS tables (Wagman et al., J. Phys. Chem. Ref. Data 11, Suppl. 2, 1982), ωB97M-V in SMD hydrates a lone HF 14 kJ/mol (43%) too weakly, and a water 4 kJ/mol (16%) too strongly, which by itself makes the side with HF too high."], "members": [{"member": "SiF₃–OSiH₃", "ωB97M-V": -10.3, "PBE0-D3(BJ)": -9.0, "r²SCAN-D4": -14.7, "LC-ωPBE-D3(BJ)": -5.9, "CCSD(T)": -10.4, "ωB97M-V in C-PCM": -7.1}, {"member": "SiF₃–OSi(OH)₃", "ωB97M-V": -12.5, "PBE0-D3(BJ)": -11.0, "r²SCAN-D4": -15.7, "LC-ωPBE-D3(BJ)": -8.5, "CCSD(T)": -12.9, "ωB97M-V in C-PCM": -8.7}], "agreement": {"margin": 4.0, "all methods": {"on_each_member's_sign": {"agree": 2, "disagree": 0}, "on_each_pair's_order": {"agree": 0, "disagree": 0, "too_close_to_tell": 1}}, "PBE0-D3(BJ) against ωB97M-V": {"on_each_member's_sign": {"agree": 2, "disagree": 0}, "on_each_pair's_order": {"agree": 0, "disagree": 0, "too_close_to_tell": 1}, "mean_difference": 1.4, "mean_absolute_difference_as_percent_of_the_mean_size": 12.3, "mean_absolute_difference_in_changes_between_members_as_percent_of_their_mean_size": null}, "r²SCAN-D4 against ωB97M-V": {"on_each_member's_sign": {"agree": 2, "disagree": 0}, "on_each_pair's_order": {"agree": 0, "disagree": 0, "too_close_to_tell": 1}, "mean_difference": -3.8, "mean_absolute_difference_as_percent_of_the_mean_size": 33.3, "mean_absolute_difference_in_changes_between_members_as_percent_of_their_mean_size": null}, "LC-ωPBE-D3(BJ) against ωB97M-V": {"on_each_member's_sign": {"agree": 2, "disagree": 0}, "on_each_pair's_order": {"agree": 0, "disagree": 0, "too_close_to_tell": 1}, "mean_difference": 4.2, "mean_absolute_difference_as_percent_of_the_mean_size": 36.8, "mean_absolute_difference_in_changes_between_members_as_percent_of_their_mean_size": null}, "CCSD(T) against ωB97M-V": {"on_each_member's_sign": {"agree": 2, "disagree": 0}, "on_each_pair's_order": {"agree": 0, "disagree": 0, "too_close_to_tell": 1}, "mean_difference": -0.25, "mean_absolute_difference_as_percent_of_the_mean_size": 2.2, "mean_absolute_difference_in_changes_between_members_as_percent_of_their_mean_size": null}, "ωB97M-V in C-PCM against ωB97M-V": {"on_each_member's_sign": {"agree": 2, "disagree": 0}, "on_each_pair's_order": {"agree": 0, "disagree": 0, "too_close_to_tell": 1}, "mean_difference": 3.5, "mean_absolute_difference_as_percent_of_the_mean_size": 30.7, "mean_absolute_difference_in_changes_between_members_as_percent_of_their_mean_size": null}}}]}